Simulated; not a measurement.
{"material": "amorphous Sb₃₀Ge₇Se₅₆S₇", "family": "selector and phase-change alloys", "design": {"base": "Se", "second": "Sb", "second_percent": 30, "third": "Ge", "third_percent": 7, "fourth": "S", "fourth_percent": 7}, "nominal_atomic_percent": {"Ge": 7.0, "S": 7.0, "Sb": 30.0, "Se": 56.0}, "method": "One cell of this glass, which learned potentials quenched from the melt and DFT then relaxed. One cell's values scatter about the glass's. The melts were cooled under a load, which was chosen to bring six trial glasses near their measured densities. So fast a quench leaves more disorder than a real glass has, and the composition may really crystallise or unmix. VASP then calculated the cells in r²SCAN+rVV10 at one k-point, without spin. A learned potential proposes how the ions follow a strain or a field, and directions in which it slides are pinned. That can leave one cell's modulus a fifth too high. The moduli are Voigt's averages, an upper bound. Neighbours are counted within 0.4 Å of the sum of their covalent radii but not across four-membered rings, and their means are over the atoms. The mean bond length averages each kind of bond's median. The formation energy is from the elements' crystals and molecules, with no correction. The electrons' responses are plain r²SCAN's. The spectrum is of independent electrons on a finer mesh, with the empty bands raised by HSE06's shift. Tauc's line is fitted where α is 100,000 to 400,000 per cm. The index is at 1550 nm, from that spectrum alone. The index leaves out the defects' absorption, below the Tauc gap or under 0.25 eV in r²SCAN. A nearly gapless cell's index can be a fifth from the others'.", "check_against_measurements": {"summary": "Against measurements on chalcogenide films and glasses, this method's mean error, and its root-mean-square error in a change, were: density 3% low and 4% (32 cases, and 1 with no value); Young's modulus 14% low and 20% (32 cases); index 7% high and 11% (18 cases); dielectric constant κ 4% high and 24% (8 cases, and 2 with no value); Tauc gap 22% low and 29% (27 cases). Over amorphous materials of all sorts, they were 1% high and 2% for 50 bond lengths, and 1% high and 13% for 53 coordination numbers. Between like materials the Tauc gap did no better than predicting no change. There were too few cases to judge dielectric constant κ. No formation energy or thermal conductivity was compared.", "properties": {"density": {"bar": "met", "least_change_taken_as_resolved": "10%"}, "Young's modulus": {"bar": "missed, with an error in a change of 20%, against a bar of 13% and 44% for predicting no change", "least_change_taken_as_resolved": "22%"}, "refractive index": {"bar": "missed, with an error in a change of 11%, against a bar of 3.5% and 22% for predicting no change", "least_change_taken_as_resolved": "13%"}, "mean bond length": {"bar": "missed, with an error in a change of 2.7% among films, against a bar of 2% and 22% for predicting no change", "least_change_taken_as_resolved": "4%"}, "mean coordination number": {"bar": "missed, with an error in a change of 13% (15% among films), against a bar of 10% and 69% for predicting no change", "least_change_taken_as_resolved": "17%"}}, "failed": {"Tauc gap, between like materials": "an error in a change of 29%, against a bar of 9% and 24% for predicting no change"}}, "atoms_in_the_cell": {"Ge": 7, "S": 7, "Sb": 30, "Se": 56}, "density_g_per_cm3": 4.934, "youngs_modulus_gpa": 21.909, "mean_coordination": 2.64, "mean_bond_length_angstrom": 2.586, "formation_energy_ev_per_atom": -0.197, "static_dielectric_constant": 29.011, "refractive_index": 3.119, "tauc_gap_ev": 1.475, "bulk_modulus_gpa": 17.896, "shear_modulus_gpa": 8.453, "electronic_dielectric_constant": 10.497, "hse06_gap_between_levels_at_gamma_ev": 0.621, "failures": [], "structure_from_the_learned_potential": {"cubic_cell_side_angstrom": 14.29, "positions_angstrom": {"Ge": [[5.854, 7.625, 3.527], [14.184, 4.881, 0.02], [2.587, 1.101, 10.093], [4.258, 4.287, 9.722], [2.057, 2.274, 0.492], [9.482, 3.031, 11.567], [10.298, 8.796, 1.278]], "S": [[6.463, 8.558, 1.628], [12.888, 14.188, 9.412], [7.866, 3.62, 6.934], [9.874, 12.978, 12.023], [0.687, 9.827, 3.761], [13.052, 3.623, 1.465], [8.94, 1.577, 9.995]], "Sb": [[13.783, 1.429, 7.684], [8.341, 9.393, 7.99], [6.21, 2.062, 7.931], [12.581, 4.436, 10.751], [3.144, 7.502, 0.891], [3.042, 10.564, 4.811], [2.768, 10.843, 12.165], [14.248, 10.647, 0.81], [11.5, 13.601, 4.71], [7.771, 14.081, 11.319], [0.445, 7.249, 4.895], [10.909, 3.868, 0.333], [5.092, 11.79, 9.154], [6.911, 10.875, 2.475], [1.131, 12.54, 9.07], [7.636, 9.788, 11.56], [7.868, 1.43, 0.444], [11.878, 5.161, 6.68], [9.72, 12.192, 0.068], [8.072, 1.749, 4.332], [8.215, 12.79, 6.12], [6.656, 5.715, 7.391], [0.594, 13.966, 3.151], [9.467, 6.783, 4.227], [1.286, 5.55, 8.107], [5.18, 7.115, 12.044], [12.574, 10.21, 4.21], [13.155, 9.39, 11.636], [11.588, 12.274, 8.342], [4.51, 0.061, 2.195]], "Se": [[1.451, 3.685, 12.994], [0.47, 0.54, 0.632], [2.667, 10.362, 9.581], [4.085, 3.618, 7.438], [2.838, 1.463, 3.702], [9.53, 10.345, 2.872], [0.86, 2.697, 9.539], [3.622, 6.937, 3.445], [0.991, 6.158, 1.655], [6.346, 2.383, 2.382], [12.44, 8.101, 5.818], [9.474, 6.625, 1.539], [4.631, 5.657, 14.198], [1.855, 7.855, 6.986], [2.644, 12.956, 5.326], [11.693, 2.924, 8.126], [13.239, 11.658, 12.911], [11.391, 2.148, 12.666], [9.84, 9.467, 10.058], [9.013, 6.876, 7.553], [7.091, 11.948, 0.12], [5.675, 11.004, 5.696], [2.748, 5.96, 10.353], [2.287, 3.483, 2.54], [7.728, 12.769, 9.072], [6.507, 4.98, 9.997], [4.286, 2.367, 11.164], [13.501, 10.453, 9.22], [12.635, 8.61, 1.739], [7.773, 3.544, 13.193], [1.459, 13.765, 11.412], [10.057, 1.768, 1.784], [1.198, 8.583, 12.421], [13.293, 12.306, 6.297], [4.785, 9.508, 13.126], [10.561, 4.47, 4.447], [14.162, 4.561, 5.672], [10.051, 5.126, 10.623], [3.75, 10.725, 2.227], [5.943, 9.099, 9.617], [6.367, 8.77, 5.584], [8.417, 13.544, 3.503], [3.33, 14.268, 8.186], [4.176, 1.331, 14.247], [12.822, 12.434, 2.036], [7.057, 5.683, 4.143], [10.11, 9.756, 13.427], [5.001, 12.619, 11.539], [12.631, 6.034, 12.996], [13.379, 6.491, 9.22], [9.971, 10.727, 6.187], [2.513, 12.562, 1.336], [6.026, 0.719, 5.702], [12.946, 1.36, 4.203], [10.106, 0.31, 6.709], [7.694, 7.427, 12.615]]}}, "structure_relaxed_by_dft": {"cubic_cell_side_angstrom": 14.365, "positions_angstrom": {"Ge": [[5.966, 7.692, 3.489], [14.247, 4.985, 0.102], [2.604, 1.026, 10.121], [4.287, 4.275, 9.79], [1.982, 2.287, 0.527], [9.594, 3.052, 11.671], [10.365, 8.791, 1.279]], "S": [[6.538, 8.593, 1.549], [12.937, 14.229, 9.376], [7.937, 3.683, 7.046], [10.026, 12.961, 11.932], [0.57, 9.881, 4.072], [13.069, 3.807, 1.585], [9.014, 1.611, 10.088]], "Sb": [[13.833, 1.455, 7.665], [8.339, 9.402, 8.013], [6.261, 2.068, 7.975], [12.732, 4.533, 10.934], [3.33, 7.467, 0.698], [3.185, 10.571, 4.7], [2.833, 11.008, 12.275], [14.289, 10.57, 0.94], [11.449, 13.659, 4.696], [7.93, 14.156, 11.393], [0.383, 7.435, 4.91], [10.965, 3.974, 0.339], [4.899, 12.082, 9.152], [6.985, 10.941, 2.316], [0.897, 12.546, 9.183], [7.654, 9.793, 11.543], [7.919, 1.473, 0.46], [11.91, 5.158, 6.903], [9.908, 12.143, 14.26], [8.179, 1.812, 4.255], [8.117, 12.895, 6.178], [6.722, 5.771, 7.424], [0.479, 14.056, 3.17], [9.557, 6.839, 4.345], [1.18, 5.678, 8.179], [5.314, 7.114, 11.788], [12.502, 10.287, 4.469], [13.253, 9.4, 11.79], [11.491, 12.401, 8.298], [4.373, 14.364, 2.228]], "Se": [[1.302, 3.675, 13.083], [0.357, 0.58, 0.684], [2.625, 10.476, 9.716], [4.157, 3.662, 7.494], [2.796, 1.494, 3.734], [9.574, 10.438, 2.768], [0.939, 2.639, 9.49], [3.748, 6.984, 3.315], [1.141, 6.248, 1.629], [6.392, 2.398, 2.399], [12.505, 8.156, 6.053], [9.545, 6.626, 1.647], [4.679, 5.587, 13.923], [1.929, 7.847, 6.967], [2.833, 12.977, 5.189], [11.771, 2.9, 8.28], [13.273, 11.634, 13.141], [11.52, 2.201, 12.766], [9.876, 9.516, 10.023], [9.092, 6.921, 7.541], [7.261, 11.98, 14.316], [5.677, 11.062, 5.6], [2.992, 6.171, 10.368], [2.295, 3.516, 2.551], [7.616, 12.993, 9.086], [6.532, 4.99, 10.153], [4.215, 2.38, 11.259], [13.492, 10.559, 9.38], [12.675, 8.553, 1.774], [7.851, 3.573, 13.258], [1.393, 13.836, 11.477], [10.124, 1.838, 1.788], [1.222, 8.668, 12.565], [13.288, 12.327, 6.307], [4.811, 9.441, 13.009], [10.721, 4.542, 4.606], [14.292, 4.563, 6.001], [10.193, 5.138, 10.688], [3.76, 10.717, 2.037], [6.011, 8.814, 9.634], [6.535, 8.852, 5.508], [8.516, 13.633, 3.563], [3.495, 14.308, 8.213], [4.105, 1.32, 0.003], [12.861, 12.402, 2.2], [7.139, 5.739, 4.218], [10.174, 9.637, 13.443], [4.988, 12.724, 11.588], [12.666, 6.126, 13.136], [13.427, 6.646, 9.396], [9.911, 10.78, 6.268], [2.475, 12.581, 1.317], [6.147, 0.769, 5.725], [12.855, 1.353, 4.185], [10.144, 0.212, 6.829], [7.737, 7.446, 12.643]]}}, "run_times": ["melt and quench on a learned NEP in LAMMPS, and an anneal on PET-MAD-S 1.6, 6 runs (100 atoms): 1,065 to 1,137 s each on 4 vCPUs (AMD EPYC).", "r²SCAN+rVV10 relaxation in VASP, 6 runs (100 atoms): 424 to 2,841 s each on 16 vCPUs (AMD EPYC, Intel Xeon).", "r²SCAN response to a field in VASP, 4 runs (100 atoms): 1,812 to 4,562 s each on 16 vCPUs (AMD EPYC).", "r²SCAN+rVV10 force constants in VASP, 4 runs (100 atoms): 519 to 805 s each on 16 vCPUs (AMD EPYC, Intel Xeon).", "r²SCAN+rVV10 elastic constants in VASP, 6 runs (100 atoms): 1,020 to 2,201 s each on 16 vCPUs (AMD EPYC).", "HSE06 levels in VASP, 4 runs (100 atoms): 190 to 253 s each on 16 vCPUs (AMD EPYC).", "r²SCAN optical spectrum in VASP, 4 runs (100 atoms): 401 to 737 s each on 16 vCPUs (AMD EPYC, Intel Xeon)."]}